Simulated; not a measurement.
{"formula": "TiIr4Zn2Sn", "space_group": "P4/mmm", "property": "orbital make-up of the electronic states", "method": {"name": "r²SCAN, with Löwdin's projections of the states", "program": "our DFT code", "known_error": "In our tests on 61 crystals, our DFT code and VASP agreed within 0.05 eV on a centre and 1 point on a share nine times in ten, but another choice of orbitals often changes a share by 10 to 60% of itself, and typically moves a centre by 0.1 eV, or by 0.3 for an early metal's d and 0.7 for a metal's p."}, "notes": ["Our DFT code projects the states on free atoms' orbitals, made orthogonal by Löwdin's method, and our own script averages over energy, so counts and shares are approximate.", "A shell's centre is the mean energy of the middle 80% of its filled states, over all its element's atoms, and its marks are the means around their 10% and 90% points. Its count includes its share of the bonds, so a formally empty shell has one too.", "In our tests against measurement (in arXiv:1505.05245 and arXiv:2007.11150), r²SCAN put the d states of Zn and Cd 1.6 to 3.2 eV too high.", "Energies are from the Fermi level, and states are counted down to −12 eV, or −17 for Ti 3d, Zn 3d, Sn 5s and Sn 5p. A shell may have gaps between its marks, so its centre is a mean and needn't be a level. Weight in a distant band can pull a mark far out, and the centre too.", "Densities of states are of both spins, and are converged to about 5%, except beside narrow peaks and in dips. Those at the Fermi level are averaged over about 0.1 eV, so beside a steep edge they take in its tail.", "The rest of the states lies in shells that aren't named, such as most elements' outer s, or in no orbital, as between the atoms. Most metals' empty p shells aren't projected on, so their neighbours' counts and shares take in part of that weight.", "These states are calculated without spin–orbit coupling, which would split Ir 5d and Sn 5p."], "structure": {"cell": {"a": 4.237, "c": 6.535}, "sites": [["Ti", "1a", 0, 0, 0], ["Ir", "4i", 0, 0.5, 0.2426], ["Zn", "1b", 0, 0, 0.5], ["Zn", "1c", 0.5, 0.5, 0], ["Sn", "1d", 0.5, 0.5, 0.5]], "relaxed_in": "r²SCAN", "starting_structure": "a calculated one from the Open Quantum Materials Database"}, "values": {"filled_shells": {"Ti 3d": {"electrons_per_atom": 2.8, "centre_eV": -3.25, "lower_mark_eV": -5.7, "upper_mark_eV": -1.1}, "Ir 5d": {"electrons_per_atom": 8.3, "centre_eV": -3.23, "lower_mark_eV": -5.9, "upper_mark_eV": -1.4}, "Zn 3d": {"electrons_per_atom": 10.0, "centre_eV": -7.61, "lower_mark_eV": -7.9, "upper_mark_eV": -6.5}, "Sn 5s": {"electrons_per_atom": 1.3, "centre_eV": -9.44, "lower_mark_eV": -11.3, "upper_mark_eV": -4.7}, "Sn 5p": {"electrons_per_atom": 3.0, "centre_eV": -5.27, "lower_mark_eV": -8.3, "upper_mark_eV": -1.9}}, "states_at_the_fermi_level_per_eV_per_atom": 0.24, "mean_states_per_eV_per_atom_in_ranges_from_the_fermi_level": {"−1.5 to 0 eV": 0.42, "−0.3 to 0 eV": 0.19, "0 to 0.3 eV": 0.32, "0 to 1.5 eV": 0.59}, "shares_at_the_fermi_level_percent": {"Ir 5d": 54, "Ti 3d": 13, "Sn 5p": 5, "Sn 5s": 2, "Zn 3d": 1, "the rest": 25}, "states_at_the_fermi_level_per_eV_per_atom_of_its_element": {"Ti 3d": 0.25, "Ir 5d": 0.25, "Zn 3d": 0.007, "Sn 5s": 0.037, "Sn 5p": 0.099}}, "ground_state": {"method": "r²SCAN", "program": "our DFT code", "energy_above_hull_meV_per_atom": 60, "magnetic_order": "none"}, "notes_on_the_results": {"notes": ["Within 1.5 eV of the Fermi level the density of states, per eV and atom and averaged over about 0.1 eV, is highest (1.28) at +1.20 eV. Within 1.5 eV of the Fermi level it is lowest (0.18) at −0.15 eV."]}, "run_times": {"this_property": ["Our DFT code, r²SCAN single point with density of states (8 atoms, 486 k-points, 2,560-point k-mesh for the density of states): 11 s on 16 vCPUs (AMD EPYC)."]}}